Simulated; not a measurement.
{"formula": "RbCu2VS4", "space_group": "Ama2", "property": "point defect", "of": {"defect": "V vacancy"}, "method": {"name": "DD-RSH-CAM supercell at one k-point, with the atoms held where r²SCAN left them after a search in PBEsol, and corrected for its size", "program": "VASP 6.6.1, with our DFT code for the band gap and the permittivities, and pydefect 0.10.1 for the correction"}, "notes": ["Charges from +3 to −5 were calculated, in a supercell of 64 atoms whose images lie 12.1 Å apart. There, at one mean-value k-point, away from Γ, VASP relaxed 66 defect structures with PBEsol, and then, with r²SCAN, the best at each charge that the defect held. A relaxation stops, often at its first step in the second functional, once it is predicted to gain under 4 meV more in the first or 8 meV in the second, and that gain is counted. One that runs out of steps may have up to 50 meV left. The size correction (after Kumagai and Oba) uses a static permittivity of 7.5 to 8.7 by axis.", "The remaining notes are on the crystal's structure and ground state.", "r²SCAN puts Cu's and Ag's filled d levels too high, so such a compound's gap is typically 0.6 to 1.1 eV too narrow, and can close."], "caution": "Some of these results are doubtful; see the notes after them.", "values": {"stable_charges": null, "transition_levels": null}, "structure": {"cell": {"a": 7.404, "b": 18.397, "c": 5.391}, "sites": [["Rb", "4b", 0.25, 0.1826, 0], ["Cu", "4a", 0, 0, 0.2629], ["Cu", "4b", 0.25, 0.396, 0.2464], ["V", "4b", 0.25, 0.3934, 0.7468], ["S", "4b", 0.25, 0.2991, 0.5096], ["S", "4b", 0.25, 0.4927, 0.5137], ["S", "8c", 0.0095, 0.3942, 0.9814]], "relaxed_in": "r²SCAN", "starting_structure": "a measured one from the Crystallography Open Database"}, "ground_state": {"method": "r²SCAN", "program": "our DFT code", "energy_above_hull_meV_per_atom": 0, "magnetic_order": "none"}, "notes_on_the_results": {"notes": ["VASP then ran DD-RSH-CAM on seven of the defect's structures and on the perfect cell, with the atoms held. Those are the states that were stable in r²SCAN or might become so, and the hybrid hasn't tested any other charge. The valence-band top is the perfect cell's highest level, moved by r²SCAN's step from its k-point to the true top, and the gap of 3.1 eV is DD-RSH-CAM's by our DFT code. DD-RSH-CAM's share of exact exchange falls from 100% at short range to 18% at long range, which is the inverse of the crystal's electronic permittivity, and is half way between at 0.4 Å. Where a band edge is made of d levels whose shell isn't full, DD-RSH-CAM's gap can be far too wide: by 1 to 3 eV in the monoxides from MnO to NiO (Liu et al., 2020, J. Phys.: Condens. Matter 32, 015502). In our tests it is 0.7 eV too wide in TiO₂, whose shell is empty, and in LiCoO₂, whose cobalt has no moment, it is 6.5 eV where HSE06 gives 4.2. In our tests DD-RSH-CAM gives Cu₂O its measured gap, but makes those of CuCl, CuBr and CuI 0.5 to 0.8 eV too wide.", "Its levels in DD-RSH-CAM aren't settled, since not every run finished soundly.", "Counting from the valence-band top, the study from r²SCAN's energies, in HSE06's gap of 2.1 eV, has (+2/+1) at 0.16 eV; (+1/0) at 0.60 eV; (0/−1) at 1.52 eV; (−1/−3) unsettled at 2.12 eV. That puts (+2/+1) 1.98 eV, (+1/0) 1.55 eV and (0/−1) 0.62 eV below HSE06's conduction-band bottom. Not all of that study's levels are settled.", "These further numbers aren't settled. By DD-RSH-CAM's own states, at +2, +1, 0, −1, −3 and −5, (+2/0) lies 0.70 eV above the valence-band top, (0/−1) lies 0.86 eV below the conduction-band bottom and (−1/−3) lies 0.15 eV below the conduction-band bottom."], "on_the_method": {"known_error": "This sort of defect wasn't checked systematically, but donors' levels deeper than 0.1 eV were 0.4 eV from measured ones on average, and anion vacancies' 0.2 eV."}}, "run_times": {"this_property": ["Our DFT code, r²SCAN DFPT permittivity and Born charges with their ground state (16 atoms, 72 k-points, further k-points of its own for the field's response): 27 s on 16 vCPUs (AMD EPYC).", "Our DFT code, RPA@r²SCAN dielectric matrix at one q-point with its ground state (16 atoms, 4 k-points, 1,532 empty bands, 150 eV screening cutoff): 48 s on 16 vCPUs (AMD EPYC).", "Our DFT code, DD-RSH-CAM single point (16 atoms, 48 k-points): 3.6 min on 16 vCPUs (Intel Xeon).", "Our DFT code, DD-RSH-CAM's screened stand-in single point with band energies (16 atoms, 48 k-points, bands at 1 k-point): 5.9 min on 16 vCPUs (Intel Xeon).", "Our DFT code, r²SCAN single point (16 atoms, 36 k-points): 36 s on 4 vCPUs (Intel Xeon Platinum 8259CL).", "Our DFT code, HSE06 single point with band energies (16 atoms, 48 k-points, bands at 1 k-point): 4.1 min on 16 vCPUs (AMD EPYC).", "Our DFT code, r²SCAN single point with band energies (16 atoms, 48 k-points, bands at 4 k-points): 18 s on 4 vCPUs (AMD EPYC).", "Our DFT code, r²SCAN DFPT Γ-point phonons, permittivity and Born charges with their ground state (16 atoms, 72 k-points, further k-points of its own for the field's response): 4.0 min on 4 vCPUs (AMD EPYC 9R45).", "pydefect, finite-size charge corrections, 90 runs: 1 to 4 s each on 4 vCPUs, summing to 3.5 min.", "Its runs, timed or not, include those on the perfect crystal, and the semilocal search for the defect's structures."]}}